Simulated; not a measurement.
{"formula": "Co3RhS6", "space_group": "R-3", "property": "band gap", "method": {"name": "HSE06, without phonons or spin–orbit coupling, but for the values that name the coupling", "program": "dft", "known_error": "In our tests on eight compounds of Cr, Fe, Co or Ni without moments, HSE06's gap was always wider than the measured one, by 0.5 to 2.3 eV, about as much as it lay above plain r²SCAN's."}, "notes": ["If this gap lies between the filled and the empty d levels of Co, HSE06 may overstate it, since in pyrite it sets such levels over 1 eV farther apart than GW does (Zhang and Jiang, 2021, Front. Chem. 9, 747972).", "The change that spin–orbit coupling makes to the gap is from HSE06 made self-consistent with it."], "structure": {"cell": {"a": 5.766, "c": 16.179}, "sites": [["Co", "3a", 0, 0, 0], ["Co", "6c", 0, 0, 0.3212], ["Rh", "3b", 0, 0, 0.5], ["S", "18f", 0.0086, 0.3207, 0.5947]], "relaxed_in": "r²SCAN", "starting_structure": "a calculated one from the Alexandria database"}, "values": {"band_gap_eV": 0.4, "gap_type": "direct", "valence_top_at": "Γ", "conduction_bottom_at": "Γ", "least_direct_gap_eV": 0.4, "band_gap_with_spin_orbit_eV": 0.39, "least_direct_gap_with_spin_orbit_eV": 0.39}, "ground_state": {"method": "r²SCAN", "program": "dft", "energy_above_hull_meV_per_atom": 58, "band_gap_eV": 0.07, "magnetic_order": "none"}, "run_times": {"this_property": ["HSE06 single point with band energies, 3 runs (10 atoms, 100 k-points): from 26 s (bands at 3 k-points) to 30 s (bands at 4 k-points) on 16 vCPUs (AMD EPYC), summing to 82 s.", "HSE06 single point (10 atoms, 100 k-points): 37 s on 16 vCPUs (AMD EPYC).", "r²SCAN+SOC single point with band energies (10 atoms, 200 k-points, with a search for the band edges over many further k-points): 13 s on 16 vCPUs (AMD EPYC).", "HSE06+SOC single point with band energies, 3 runs (10 atoms, 100 k-points): from 3.2 min to 3.5 min (both of those: bands at 3 k-points) on 16 vCPUs (AMD EPYC), summing to 10 min.", "Together these used 3.3 vCPU-hours."]}}